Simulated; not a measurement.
{"formula": "NbCo4Au", "space_group": "F-43m", "property": "magnetic moments under pressure", "method": {"name": "r²SCAN, from cells of slightly less and more volume with the shape and atoms relaxed, at 0 K", "program": "dft", "known_error": "In our tests of r²SCAN on three strongly magnetic metals, the net moment's fall with pressure was within 12% of the measured one in two of them, but three times too small in YFe₂, and in 29 crystals whose d ln m/d ln V was 1 or more, another meta-GGA found no magnetic order in half, and typically differed by a factor of two in the rest."}, "notes": ["The values leave out spin–orbit coupling.", "The remaining notes are on the crystal's structure and ground state.", "r²SCAN puts the magnetic metals Cr, Fe and Co too low in energy beside many of their compounds, so one that has been made can seem unstable, most of all where that element is among its competing phases.", "r²SCAN can give a metal moments that are too large, or that the real one lacks, and can choose the wrong order."], "caution": "Some of these results are doubtful; see the notes after them.", "values": {"log_moment_slope_with_log_volume": 1.05, "hydrostatic_bulk_modulus_GPa": 200}, "structure": {"cell": {"a": 6.759}, "sites": [["Nb", "4a", 0, 0, 0], ["Co", "16e", 0.6257, 0.6257, 0.6257], ["Au", "4c", 0.25, 0.25, 0.25]], "relaxed_in": "r²SCAN", "starting_structure": "a calculated one from the Alexandria database"}, "ground_state": {"method": "r²SCAN", "program": "dft", "energy_above_hull_meV_per_atom": 22, "magnetic_order": "ferrimagnetic"}, "notes_on_the_results": {"notes": ["With 2% less and more volume (steps of 0.02 in ln V), and the shape and atoms relaxed, in the same magnetic order, the pressure changes by +4.18 and −3.82 GPa, which is a bulk modulus of 200 GPa.", "The integral of the spin density's size, which is 1.45 μB per atom, changes by −2.17% when squeezed and by +2.04% when stretched, so d ln m/d ln V is 1.05. The net moment changes by −0.088 and +0.074 μB per formula unit.", "Its elastic constants didn't settle whether the structure is mechanically stable, and these results are for it with its symmetry kept."]}, "run_times": {"this_property": ["r²SCAN relaxation in a fixed cell, 3 runs (6 atoms, 11×11×11 k-mesh, spin-polarised, 3 steps): 17 to 23 s each on 16 vCPUs (Intel Xeon), summing to 62 s."]}}